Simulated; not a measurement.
{"property": "how strain changes a point defect's energies", "host": "rock-salt TiN", "formula": "TiN", "defect": "B on a site of N", "symbol": "B_N", "method": "Plane-wave PAW DFT, in a supercell of 128 sites with 6×6×6 k-points, Methfessel–Paxton smearing of 0.2 eV and the defect's own symmetry, at 0 K and without vibrations, dispersion or spin–orbit coupling. It started on that site and was rattled and relaxed, and no other site was searched. PBEsol relaxed the atoms to 0.005 eV/Å without strain, and to 0.01 at each strain of the series. r²SCAN and RPBE each moved the atoms again, without strain. Each method has its own lattice and elastic constants, and its cutoff's middle is 510 eV in PBEsol, 570 eV in r²SCAN and 510 eV in RPBE. Each relaxed cell was searched for lower electronic states of that symmetry. A strained one starts from the unstrained structure and magnetic order, so another form may come lower under strain. Dipoles come from the stress less the perfect supercell's, averaged over the defect's own symmetry.", "known_error": "On about 4×4×4 k-points the main method (PBEsol, or RPBE in Fe, Co and Ni) missed 63 measured volumes of solutes and vacancies in elemental metals by just over 25% of their mean size on average, with every clear sign right, which narrowly fails a mark that was set beforehand. It was worst in iron and for both vacancies that were checked, whose contractions came out about twice the measured ones. No compound was checked. The series' departures from straight lines depend on the k-mesh, and are unsure.", "definitions": "Strain and stress are positive in tension. The conventional cell's a lies along x and its b in the plane of x and y, and tensors are listed as xx, yy, zz, yz, xz and xy. The elastic dipole is minus the formation energy's slope in the strain, with the atoms' chemical potentials fixed. The relaxation volume is that energy's slope in the pressure, where 1 Å³ is 6.24 meV/GPa. It's the crystal's change of volume at a fixed number of sites. An atom's listed neighbours are only its nearest, and may leave out bonds that are over about a tenth longer. Under biaxial strain the crystal is a film on the named plane with a free face, and under uniaxial stress a bar along the named direction with free sides, both by linear elasticity.", "notes": [], "host_crystal": {"space_group": "Fm-3m", "a_b_c_Å": {"PBEsol": [4.204, 4.204, 4.204], "r²SCAN": [4.232, 4.232, 4.232], "RPBE": [4.274, 4.274, 4.274]}, "volume_per_atom_Å3": {"PBEsol": 9.29, "r²SCAN": 9.47, "RPBE": 9.76}, "bulk_modulus_GPa": {"PBEsol": 301, "r²SCAN": 296, "RPBE": 262}, "elastic_constants_in_PBEsol_GPa": {"C11": 644, "C12": 129, "C44": 173}}, "structure_in_PBEsol": {"point_group_within_0.04_Å": "m-3m", "in_words": "One B has 6 Ti at 2.12 Å, and lies on a site of N, which in the perfect crystal has 6 neighbours at a mean 2.10 Å.", "nearest_atoms_Å": ["B 0.00 0.00 0.00", "Ti -2.12 0.00 0.00", "Ti 0.00 0.00 -2.12", "Ti 0.00 2.12 0.00", "Ti 0.00 -2.12 0.00", "Ti 0.00 0.00 2.12", "Ti 2.12 0.00 0.00"]}, "Bader_charges_and_volumes_in_PBEsol": "B -1.57 e and 11.6 Å³; the perfect host's N -1.73 e and 10.8 Å³; the perfect host's Ti +1.73 e and 7.8 Å³", "elastic_dipole_eV": {"PBEsol": [5.7, 5.7, 5.7, 0.0, 0.0, 0.0], "r²SCAN": [5.9, 5.9, 5.9, 0.0, 0.0, 0.0], "RPBE": [5.3, 5.3, 5.3, 0.0, 0.0, 0.0]}, "relaxation_volume_Å3": {"PBEsol": 3.0, "r²SCAN": 3.2, "RPBE": 3.2}, "slopes_of_the_formation_energy": {"meV_per_%_of_biaxial_strain": {"(0 0 1)": {"PBEsol": -91, "r²SCAN": -92, "RPBE": -81}}, "meV_per_%_of_strain_under_uniaxial_stress": {"[1 0 0]": {"PBEsol": -38, "r²SCAN": -38, "RPBE": -33}}}, "agreement_of_the_methods": "Each of the defect's volumes and slopes has 3 methods. Of the 3 that aren't close to zero, they agree on every sign, and their range is a median 11% of the largest size.", "series_in_PBEsol": {"hydrostatic_pressure": {"volume_change_%": [-1.5, 0.0, 1.5], "pressure_GPa": [4.67, 0.0, -4.36], "defect": {"change_in_formation_energy_meV": [86, 0, -85], "mean_distance_from_B_to_its_6_nearest_Ti_Å": [2.111, 2.121, 2.132]}}, "biaxial_strain_on_(0 0 1)": {"strain_%": [-2.0, -1.0, 0.0, 1.0, 2.0], "stress_GPa": [-16.43, -7.69, 0.0, 6.76, 12.67], "volume_change_per_unit_strain": 1.6, "defect": {"change_in_formation_energy_meV": [192, 94, 0, -88, -171], "mean_distance_from_B_to_its_6_nearest_Ti_Å": [2.099, 2.11, 2.121, 2.132, 2.143]}}, "uniaxial_stress_along_[1 0 0]": {"strain_%": [-1.0, 0.0, 1.0], "stress_GPa": [-6.35, 0.0, 5.67], "volume_change_per_unit_strain": 0.67, "defect": {"change_in_formation_energy_meV": [40, 0, -36], "mean_distance_from_B_to_its_6_nearest_Ti_Å": [2.117, 2.121, 2.126]}}}, "run_times": ["PBEsol relaxation, in the DFT code (128 atoms): 34 s on 32 vCPUs (AMD EPYC).", "PBEsol relaxation and search for lower states of the perfect supercell, in the DFT code (128 atoms): 64 s on 32 vCPUs (AMD EPYC).", "PBEsol relaxation and search for lower states, in the DFT code (128 atoms): 295 s on 32 vCPUs (Intel Xeon).", "PBEsol relaxations and searches for lower states under strain of the perfect supercell, in the DFT code, 3 runs (128 atoms): 137 to 483 s each on 32 vCPUs (AMD EPYC).", "PBEsol relaxations and searches for lower states under strain, in the DFT code, 3 runs (128 atoms): 656 to 1,255 s each on 32 vCPUs (Intel Xeon).", "r²SCAN relaxation and search for lower states of the perfect supercell, in the DFT code (128 atoms): 95 s on 32 vCPUs (AMD EPYC).", "r²SCAN relaxation and search for lower states, in the DFT code (128 atoms): 393 s on 32 vCPUs (Intel Xeon).", "RPBE relaxation and search for lower states of the perfect supercell, in the DFT code (128 atoms): 60 s on 32 vCPUs (AMD EPYC).", "RPBE relaxation and search for lower states, in the DFT code (128 atoms): 191 s on 32 vCPUs (AMD EPYC)."]}